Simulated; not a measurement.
{"material": "amorphous SiO₂/largely crystalline HfO₂ with an oxide layer of 75% Ho and 25% Ti", "family": "dipole layers between amorphous silica and largely crystalline hafnia", "design": {"dopant": "Ti", "codopant": "Ho", "share": 75}, "added_cations_1e14_per_cm2": {"Ho": 5.44, "Ti": 1.81}, "method": "Learned potentials made this structure. NEP89 quenched the two films, and PET-MAD relaxed them, and then, with every mass set to 25 u, melted the middle of the stack at 5000 K, held it at 3200 K for 4.5 ps, cooled it to 1400 K in 9 ps and then to 100 K, and relaxed it. r²SCAN in our DFT code at 500 eV (PAW, Γ point, dipole correction) then relaxed it for up to 12 steps, towards 0.12 eV/Å. Atoms tagged 0 stayed where the potentials put them, and those tagged 2 moved as one body. The undoped stacks' and crystalline oxides' values were calculated beforehand in our DFT code, with the same PAW files. A threshold shift is the vacuum step of a blank, which is the same stack with a layer of HfO₂, less this stack's. The learned potential is poor for open 4f shells, so it melted Y in place of Ho, and only the DFT relaxation tells the two apart. There Ho is trivalent, with its 4f electrons held in the core, so their levels are left out of the gap.", "check_against_measurements": "This method missed its check: for six elements, differences between mean shifts were 0.32 V off, where 0.25 was allowed and predicting no change gives 0.44. That supports a large change's direction, and not its size. The other quantities are unchecked. No measured shift was compared for Ho. Measured with Ti alone, in other stacks: about +0.25 V for 1 nm of its oxide (Maeng et al., Applied Physics Letters 96, 082905, 2010).", "limits": "There is no silicon channel, gate metal or fixed charge, and the layer was put at the interface by hand. The potentials have no explicit long-range electrostatics. PET-MAD's energies favour large dipoles more than r²SCAN's do, so it probably exaggerates differences between layers. The slab's free faces can set its gap. The melt's height is fixed by an assumed volume for each oxide, which the added thickness mostly repeats.", "note": "This is one small glass. Its step scatters from glass to glass by 0.6 to 1.2 V, depending on the layer, so only the mean of many is a prediction. A state's shares are as our DFT code divides it among the atoms, and another division would give other shares.", "caution": "Some of these results are doubtful; see the notes after them.", "zero_of_the_shifts": "The blank only adds HfO₂ to HfO₂, which should shift nothing, yet its vacuum step lies 0.26 ± 0.05 V from that of the stack with no layer, for an unknown cause. So the zero of these shifts is unsure by about that much, and those from the blank were mostly more negative than the measured ones. This layer's mean shift is negative from the blank and positive from the stack with no layer, so the calculation doesn't show which way it moves a threshold.", "threshold_shift_of_all_cells_V": {"mean": -0.199, "standard_error": 0.074, "cells": 127, "mean_from_the_stack_with_no_layer": 0.061}, "r2SCAN": {"vacuum_step_hafnia_less_silica_eV": -0.78, "slab_gap_eV": 3.237, "highest_filled_state_shares": {"O": 0.95, "Si": 0.02, "Hf": 0.01, "Ho": 0.02, "Ti": 0.0}, "lowest_empty_state_shares": {"O": 0.21, "Si": 0.01, "Hf": 0.03, "Ho": 0.02, "Ti": 0.73}, "threshold_shift_V": -0.915, "largest_force_left_eV_per_angstrom": 0.092, "dopants": {"Ho": {"effective_coordination_number": 5.15, "oxygen_bond_angstrom": 2.247, "share_of_its_oxygens_on_Si": 0.31, "share_of_its_oxygens_on_Hf": 0.62}, "Ti": {"effective_coordination_number": 3.78, "oxygen_bond_angstrom": 1.833, "share_of_its_oxygens_on_Si": 0.44, "share_of_its_oxygens_on_Hf": 0.44}}, "Si_O_Si_bridges": 41, "oxygens_on_one_Si": 14, "O_O_bonds": 0}, "structure_from_the_learned_potentials": {"cell_angstrom": [10.5, 10.5, 29.0], "elements": "O O O O O Si Si O O O O O O O Si O O Si O O O Si Si Si Si O O Si O O O Si O Si O O O O O O O Si O O O Si O Si O O Si Si O O Si O Si O O Si Si O O O Si O Si O O Si O Si O O O O Hf Hf O Hf Hf O O O O O O O O Hf O O Hf Hf O Hf O Hf Hf O O O Hf O Hf Hf O Hf O Hf O O O O Hf O Hf Hf O Hf O Hf O Hf O O O O O O O O O O O O O O O Hf Hf Hf O O O O Ho Ho O O Ho O Ho Ho O O O O O Ti O O O Ti Ho", "tags": "000100001100000111100001011101001111100100100110101111101101001110011110211212212211111222212122211111211222112122121222111211122212112221212112111111111111111111111", "positions_angstrom": [[8.595, 2.858, 5.125], [7.49, 2.323, 7.436], [4.572, 2.184, 7.72], [1.949, 5.492, 11.94], [8.938, 7.068, 8.377], [7.246, 3.088, 6.027], [4.482, 1.883, 6.131], [7.182, 4.684, 6.309], [6.34, 5.764, 16.377], [4.357, 8.628, 10.023], [0.291, 10.341, 7.79], [3.583, 8.041, 5.674], [9.866, 8.601, 6.084], [5.073, 6.066, 6.238], [10.054, 2.414, 5.728], [9.94, 4.81, 11.519], [3.671, 3.52, 11.834], [4.962, 1.377, 9.163], [5.722, 2.33, 10.244], [5.875, 2.416, 5.447], [7.478, 7.368, 6.275], [3.532, 6.531, 6.278], [8.811, 2.454, 8.358], [5.834, 9.229, 10.316], [6.568, 6.095, 6.812], [8.728, 3.721, 9.359], [3.537, 0.701, 9.66], [3.994, 2.629, 13.125], [2.935, 6.519, 7.798], [3.452, 4.998, 9.819], [10.207, 0.818, 5.39], [3.209, 9.513, 6.261], [4.494, 6.113, 12.077], [0.577, 8.964, 11.133], [1.033, 6.907, 15.282], [5.537, 2.021, 12.903], [9.017, 1.148, 9.26], [2.65, 5.409, 5.464], [6.499, 6.269, 8.433], [5.932, 0.018, 9.283], [4.184, 0.282, 5.886], [2.167, 3.931, 6.005], [0.968, 5.714, 9.502], [8.343, 9.506, 7.903], [10.048, 2.59, 7.338], [7.642, 6.872, 9.377], [6.874, 7.196, 14.115], [9.527, 10.202, 8.8], [7.611, 0.919, 11.76], [0.786, 3.398, 5.302], [3.466, 5.075, 11.457], [1.62, 8.364, 15.492], [9.782, 9.413, 10.199], [1.877, 9.202, 10.237], [0.637, 5.847, 11.102], [2.064, 4.099, 7.639], [3.203, 9.612, 9.433], [0.441, 9.851, 12.465], [1.741, 9.798, 5.666], [8.522, 4.414, 10.807], [8.673, 8.107, 7.108], [3.147, 9.31, 7.864], [0.223, 7.401, 11.436], [7.132, 8.279, 9.999], [6.608, 2.145, 11.641], [3.262, 2.797, 5.6], [2.335, 5.307, 8.71], [7.88, 5.889, 10.604], [2.451, 8.398, 17.0], [7.458, 6.07, 15.131], [5.953, 9.27, 11.938], [0.245, 10.005, 6.2], [3.972, 2.702, 23.808], [4.868, 4.654, 18.224], [0.338, 1.426, 15.039], [1.53, 2.701, 23.868], [6.486, 9.61, 18.578], [2.68, 4.451, 23.443], [9.18, 7.95, 21.854], [10.466, 5.893, 16.599], [0.091, 6.2, 22.344], [9.221, 9.706, 23.804], [5.219, 6.32, 20.184], [10.477, 7.87, 18.105], [5.524, 0.922, 18.192], [5.224, 9.439, 15.411], [7.974, 9.908, 19.825], [9.22, 2.705, 23.806], [6.779, 2.703, 23.861], [2.679, 0.951, 23.442], [6.46, 0.953, 22.043], [4.982, 8.018, 17.995], [7.926, 4.452, 23.435], [3.522, 4.537, 19.759], [1.53, 9.699, 23.867], [0.093, 2.702, 22.338], [9.182, 0.959, 21.85], [9.289, 0.948, 19.709], [9.305, 8.027, 19.678], [10.123, 0.667, 17.873], [2.292, 0.822, 17.713], [10.344, 2.646, 20.257], [2.679, 7.95, 23.444], [2.476, 2.98, 19.308], [9.269, 0.186, 15.858], [5.341, 6.203, 22.334], [6.455, 4.453, 22.044], [7.926, 7.952, 23.436], [7.586, 3.49, 11.75], [6.202, 2.928, 18.488], [3.932, 0.953, 21.856], [9.906, 6.181, 20.25], [6.779, 6.203, 23.86], [3.972, 9.705, 23.814], [6.274, 6.227, 18.37], [3.931, 7.957, 21.857], [3.737, 7.902, 19.789], [7.929, 0.953, 23.434], [1.208, 0.952, 22.052], [0.095, 9.7, 22.337], [5.145, 9.573, 20.184], [9.273, 4.3, 19.699], [10.462, 4.508, 18.176], [5.342, 2.702, 22.335], [7.805, 4.715, 14.373], [0.007, 9.711, 20.115], [7.439, 4.738, 18.942], [1.206, 4.453, 22.057], [1.532, 6.2, 23.875], [3.975, 6.203, 23.811], [2.601, 6.283, 19.637], [6.78, 9.704, 23.862], [7.551, 7.704, 18.729], [2.544, 9.452, 19.559], [9.177, 4.459, 21.851], [3.928, 4.457, 21.854], [9.221, 6.202, 23.815], [8.165, 1.815, 15.369], [1.208, 7.947, 22.055], [1.146, 9.697, 18.088], [5.341, 9.704, 22.338], [4.43, 4.596, 16.036], [5.072, 2.829, 20.151], [6.457, 7.954, 22.045], [8.726, 6.527, 16.067], [0.513, 9.47, 15.923], [8.203, 9.506, 12.341], [6.188, 0.979, 15.674], [5.671, 2.943, 16.534], [8.016, 2.356, 19.116], [3.599, 0.995, 19.511], [8.487, 9.816, 14.315], [9.332, 3.241, 14.174], [4.955, 7.727, 13.359], [7.554, 10.214, 16.958], [4.248, 6.642, 15.363], [0.06, 4.189, 15.638], [4.087, 3.576, 14.407], [0.181, 2.239, 12.58], [1.067, 1.037, 13.376], [2.87, 8.728, 14.547], [2.68, 4.35, 16.801], [2.899, 1.448, 13.322], [4.163, 8.252, 16.169], [1.289, 2.816, 17.254]]}, "structure_after_r2SCAN": {"cell_angstrom": [10.5, 10.5, 29.0], "elements": "O O O O O Si Si O O O O O O O Si O O Si O O O Si Si Si Si O O Si O O O Si O Si O O O O O O O Si O O O Si O Si O O Si Si O O Si O Si O O Si Si O O O Si O Si O O Si O Si O O O O Hf Hf O Hf Hf O O O O O O O O Hf O O Hf Hf O Hf O Hf Hf O O O Hf O Hf Hf O Hf O Hf O O O O Hf O Hf Hf O Hf O Hf O Hf O O O O O O O O O O O O O O O Hf Hf Hf O O O O Ho Ho O O Ho O Ho Ho O O O O O Ti O O O Ti Ho", "tags": "000100001100000111100001011101001111100100100110101111101101001110011110211212212211111222212122211111211222112122121222111211122212112221212112111111111111111111111", "positions_angstrom": [[8.595, 2.858, 5.125], [7.49, 2.323, 7.436], [4.572, 2.184, 7.72], [2.007, 5.444, 11.903], [8.938, 7.068, 8.377], [7.246, 3.088, 6.027], [4.482, 1.883, 6.131], [7.182, 4.684, 6.309], [6.672, 6.181, 15.917], [4.426, 8.599, 9.974], [0.291, 10.341, 7.79], [3.583, 8.041, 5.674], [9.866, 8.601, 6.084], [5.073, 6.066, 6.238], [10.054, 2.414, 5.728], [9.988, 4.808, 11.507], [3.779, 3.477, 11.736], [4.992, 1.363, 9.135], [5.802, 2.255, 10.234], [5.875, 2.416, 5.447], [7.478, 7.368, 6.275], [3.532, 6.531, 6.278], [8.811, 2.454, 8.358], [5.887, 9.281, 10.204], [6.568, 6.095, 6.812], [8.771, 3.759, 9.31], [3.594, 0.664, 9.685], [4.117, 2.645, 13.057], [2.935, 6.519, 7.798], [3.475, 4.958, 9.764], [10.207, 0.818, 5.39], [3.209, 9.513, 6.261], [4.568, 6.057, 11.961], [0.637, 8.972, 11.113], [1.314, 7.379, 14.777], [5.687, 2.058, 12.906], [9.009, 1.148, 9.253], [2.65, 5.409, 5.464], [6.499, 6.269, 8.433], [5.956, 0.003, 9.108], [4.184, 0.282, 5.886], [2.167, 3.931, 6.005], [0.981, 5.734, 9.501], [8.343, 9.506, 7.903], [10.048, 2.59, 7.338], [7.65, 6.861, 9.372], [7.116, 7.575, 13.597], [9.527, 10.202, 8.8], [7.691, 0.809, 11.715], [0.786, 3.398, 5.302], [3.518, 5.022, 11.388], [1.967, 8.808, 14.957], [9.827, 9.413, 10.195], [1.922, 9.083, 10.168], [0.688, 5.867, 11.101], [2.064, 4.099, 7.639], [3.242, 9.581, 9.427], [0.701, 9.884, 12.408], [1.741, 9.798, 5.666], [8.565, 4.416, 10.77], [8.673, 8.107, 7.108], [3.147, 9.31, 7.864], [0.266, 7.406, 11.452], [7.156, 8.271, 9.994], [6.741, 2.059, 11.601], [3.262, 2.797, 5.6], [2.335, 5.307, 8.71], [7.907, 5.878, 10.594], [2.772, 8.841, 16.476], [7.75, 6.454, 14.648], [5.933, 9.444, 11.805], [0.245, 10.005, 6.2], [4.284, 3.145, 23.33], [5.215, 5.074, 17.771], [0.546, 1.982, 14.802], [1.842, 3.144, 23.391], [6.783, 10.047, 18.145], [2.991, 4.894, 22.965], [9.492, 8.393, 21.376], [10.759, 6.348, 16.085], [0.403, 6.643, 21.866], [9.532, 10.149, 23.326], [5.553, 6.765, 19.712], [10.752, 8.376, 17.552], [5.783, 1.379, 17.762], [5.541, 9.865, 15.16], [8.286, 10.344, 19.368], [9.532, 3.148, 23.329], [7.09, 3.146, 23.384], [2.99, 1.394, 22.964], [6.771, 1.396, 21.565], [5.29, 8.414, 17.569], [8.237, 4.895, 22.958], [3.82, 4.941, 19.27], [1.842, 10.142, 23.389], [0.405, 3.145, 21.86], [9.494, 1.402, 21.373], [9.612, 1.381, 19.251], [9.636, 8.48, 19.179], [10.442, 1.072, 17.424], [2.608, 1.296, 17.232], [10.666, 3.084, 19.778], [2.991, 8.392, 22.966], [2.778, 3.382, 18.866], [9.522, 0.633, 15.503], [5.653, 6.646, 21.856], [6.767, 4.896, 21.567], [8.238, 8.395, 22.958], [7.71, 3.41, 11.689], [6.542, 3.351, 18.068], [4.244, 1.396, 21.379], [10.249, 6.634, 19.745], [7.091, 6.646, 23.382], [4.284, 10.148, 23.336], [6.617, 6.654, 17.92], [4.242, 8.4, 21.379], [4.049, 8.32, 19.341], [8.24, 1.396, 22.956], [1.519, 1.395, 21.575], [0.406, 10.143, 21.86], [5.451, 10.024, 19.722], [9.616, 4.743, 19.218], [10.748, 4.94, 17.655], [5.653, 3.145, 21.857], [8.135, 5.109, 13.898], [0.34, 10.148, 19.639], [7.777, 5.182, 18.502], [1.517, 4.896, 21.579], [1.844, 6.643, 23.397], [4.287, 6.646, 23.333], [2.929, 6.712, 19.167], [7.092, 10.146, 23.384], [7.879, 8.155, 18.222], [2.886, 9.888, 19.035], [9.489, 4.902, 21.374], [4.24, 4.9, 21.376], [9.532, 6.645, 23.338], [8.4, 2.126, 14.749], [1.519, 8.39, 21.577], [1.506, 10.166, 17.581], [5.653, 10.147, 21.861], [4.724, 4.965, 15.672], [5.369, 3.273, 19.697], [6.769, 8.397, 21.567], [9.029, 6.991, 15.517], [0.97, 10.041, 15.302], [8.142, 9.321, 12.395], [6.433, 1.452, 15.26], [6.104, 3.414, 16.116], [8.367, 2.792, 18.623], [3.914, 1.438, 19.051], [8.87, 9.941, 14.155], [9.679, 3.576, 13.735], [4.941, 7.837, 12.962], [7.829, 10.794, 16.597], [4.533, 6.956, 14.988], [0.395, 4.668, 15.116], [4.161, 3.628, 14.311], [0.435, 2.252, 12.263], [1.229, 1.13, 13.252], [3.263, 8.997, 14.01], [2.996, 4.844, 16.516], [3.066, 1.446, 13.243], [4.514, 8.616, 15.787], [1.578, 3.276, 16.754]]}, "notes_on_the_results": {"known_limit": "Where our DFT code holds a lanthanide's 4f shell in the core, it uses pslibrary's PAW files with an added f projector. That projector was set by agreement with VASP, so a repeat in VASP isn't wholly independent. "}, "run_times": ["melt and quench of 2 cells with the learned potential PET-MAD, 64 runs (165 atoms): 2,099 to 6,058 s each on 4 vCPUs (AMD EPYC, Intel Xeon).", "r²SCAN relaxation in our DFT code, 128 runs (165 atoms): 140 to 911 s each on 16 vCPUs (AMD EPYC, Intel Xeon).", "HSE06 single point in our DFT code, 4 runs (165 atoms): 481 to 736 s each on 16 vCPUs (AMD EPYC)."]}